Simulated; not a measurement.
{"material": "amorphous W₆₀Ni₂₃Mo₁₇", "family": "amorphous metals", "design": {"base": "W", "second": "Ni", "second_percent": 23, "third": "Mo", "third_percent": 17, "fourth": null, "fourth_percent": 0}, "nominal_atomic_percent": {"Mo": 17.0, "Ni": 23.0, "W": 60.0}, "method": "One cell of this glass, which learned potentials quenched from the melt and DFT then relaxed. One cell's values scatter about the glass's. So fast a quench leaves more disorder than a real glass has, and the composition may really crystallise or unmix. VASP then calculated the cells in r²SCAN at one k-point, without spin. A cell counts as relaxed if no force is over 0.15 eV/Å. For the moduli, our DFT code relaxed the atoms of this cell further, to a tolerance of 0.01 eV/Å, in r²SCAN at one k-point, at VASP's volume and with spin treated as in VASP. No atom moved by more than 0.04 Å. Our DFT code then relaxed the atoms again under each of six strains, at ±1%. A cell gives no moduli if an atom then moves by over 0.15 Å. One k-point is coarse for a metal, so a finer mesh could move the moduli either way. The moduli are Voigt's averages, an upper bound. Neighbours are counted within the mean of their solid-angle shells, and their means are over the atoms. The mean bond length averages each kind of bond's median. The formation energy is from the elements' crystals and molecules, whose runs had their own cutoff and k-meshes, with no correction.", "check_against_measurements": {"summary": "Against measurements on amorphous metals, this method's mean error, and its root-mean-square error in a change, were: density 3% high and 9% (31 cases); Young's modulus 9% low and 17% (58 cases, and 2 with no value). Over amorphous materials of all sorts, they were 1% high and 2% for 50 bond lengths, and 1% high and 13% for 53 coordination numbers. No formation energy or thermal conductivity was compared. Magnetisations were compared almost only for alloys rich in Fe, Co and Ni. The spins start parallel, so a dilute alloy can keep a moment here and really be no ferromagnet, as Co₄₅Y₅₅ did, with 0.12 T. Moduli for which DFT relaxed the atoms under strain, as here, weren't compared with measurements. In those that were, a learned potential proposed how the atoms shift, which relaxes them less fully, and so gives stiffer values. So this record's method is probably further below measured moduli, on average, than that comparison shows.", "properties": {"density": {"bar": "missed, with an error in a change of 9%, against a bar of 5.5% and 80% for predicting no change", "least_change_taken_as_resolved": "10%"}, "Young's modulus": {"bar": "unchecked", "least_change_taken_as_resolved": "22%"}}}, "atoms_in_the_cell": {"Mo": 17, "Ni": 23, "W": 60}, "density_g_per_cm3": 15.573, "youngs_modulus_gpa": 176.507, "mean_coordination": 12.42, "mean_bond_length_angstrom": 2.784, "formation_energy_ev_per_atom": 0.309, "bulk_modulus_gpa": 268.635, "shear_modulus_gpa": 63.469, "failures": [], "structure_from_the_learned_potential": {"cubic_cell_side_angstrom": 11.428, "positions_angstrom": {"Mo": [[1.789, 11.059, 3.035], [2.868, 1.699, 11.08], [6.071, 9.458, 6.495], [7.039, 7.803, 10.738], [7.878, 7.172, 6.246], [6.366, 10.257, 0.51], [3.497, 7.656, 6.376], [2.873, 4.443, 3.179], [6.183, 9.895, 9.144], [3.766, 10.816, 6.922], [3.274, 6.66, 9.537], [9.759, 0.498, 8.891], [4.434, 4.866, 5.155], [8.816, 9.727, 10.866], [5.593, 0.952, 7.669], [7.701, 7.484, 3.101], [2.954, 2.001, 8.125]], "Ni": [[1.292, 4.205, 8.222], [1.351, 6.599, 3.324], [1.378, 7.951, 10.746], [4.929, 3.264, 7.286], [9.172, 7.489, 0.998], [10.716, 11.191, 6.654], [5.039, 6.409, 0.019], [9.405, 2.166, 10.7], [9.328, 2.17, 6.635], [8.572, 4.555, 6.636], [2.021, 5.688, 5.435], [1.103, 1.181, 1.24], [10.631, 0.226, 2.411], [10.301, 8.77, 6.515], [3.485, 7.111, 3.813], [1.669, 8.699, 4.384], [5.239, 3.304, 3.38], [9.599, 6.013, 4.901], [0.248, 7.074, 5.531], [3.512, 1.999, 2.148], [1.567, 2.219, 3.401], [5.12, 2.47, 9.691], [6.092, 0.101, 5.267]], "W": [[0.228, 4.442, 3.667], [7.22, 5.084, 4.249], [2.85, 6.171, 1.044], [9.248, 3.417, 4.441], [10.354, 2.589, 1.782], [11.203, 9.2, 0.941], [10.158, 7.192, 10.191], [1.324, 0.069, 8.738], [2.05, 3.227, 5.751], [6.227, 5.274, 6.91], [7.319, 3.289, 10.949], [7.271, 5.615, 0.874], [6.765, 2.649, 5.493], [10.717, 0.159, 11.297], [4.22, 11.343, 9.894], [5.622, 4.946, 9.58], [10.523, 7.761, 3.397], [8.456, 8.908, 8.312], [2.21, 8.641, 1.915], [4.679, 3.853, 0.797], [11.0, 10.183, 4.302], [5.267, 5.707, 2.599], [8.214, 0.794, 1.287], [1.274, 9.417, 6.676], [5.702, 7.508, 4.846], [5.533, 1.411, 0.49], [5.583, 7.487, 8.198], [7.962, 5.816, 9.047], [3.937, 9.824, 4.331], [2.838, 9.166, 8.836], [11.133, 4.437, 6.268], [8.506, 0.743, 4.08], [9.976, 3.934, 8.838], [0.768, 5.452, 10.264], [11.063, 1.625, 4.681], [4.099, 1.73, 5.148], [3.978, 10.875, 1.576], [8.44, 9.605, 5.175], [0.499, 2.561, 10.203], [1.104, 7.081, 8.072], [1.744, 0.439, 5.704], [7.31, 0.694, 9.963], [11.169, 9.392, 9.149], [5.818, 0.987, 3.027], [7.981, 0.138, 7.024], [4.09, 8.713, 11.044], [9.783, 4.627, 0.004], [6.561, 9.943, 3.244], [4.919, 8.243, 2.018], [10.058, 6.587, 7.599], [7.514, 3.197, 2.283], [0.219, 2.066, 7.461], [9.449, 5.347, 2.449], [1.863, 10.46, 11.189], [8.966, 9.79, 2.225], [7.395, 2.874, 8.259], [1.425, 3.713, 1.102], [3.094, 4.131, 10.167], [3.414, 5.226, 7.515], [0.177, 6.513, 1.205]]}}, "structure_relaxed_by_dft": {"cubic_cell_side_angstrom": 11.432, "positions_angstrom": {"Mo": [[1.821, 11.079, 2.968], [2.904, 1.642, 11.124], [6.12, 9.432, 6.525], [7.111, 7.718, 10.753], [7.881, 7.199, 6.164], [6.386, 10.192, 0.453], [3.474, 7.637, 6.425], [2.821, 4.481, 3.177], [6.185, 9.861, 9.179], [3.798, 10.783, 6.886], [3.305, 6.66, 9.583], [9.831, 0.368, 8.833], [4.395, 4.925, 5.205], [8.832, 9.722, 10.877], [5.573, 0.965, 7.676], [7.671, 7.521, 3.045], [2.964, 1.958, 8.123]], "Ni": [[1.334, 4.087, 8.265], [1.258, 6.685, 3.41], [1.413, 7.918, 10.8], [4.941, 3.295, 7.329], [9.154, 7.466, 0.975], [10.324, 11.419, 6.258], [5.017, 6.337, 0.039], [9.457, 2.158, 10.612], [9.354, 2.272, 6.686], [8.626, 4.612, 6.64], [1.947, 5.76, 5.46], [1.063, 1.232, 1.258], [10.62, 0.227, 2.421], [10.168, 9.01, 6.584], [3.447, 7.128, 3.812], [1.766, 8.827, 4.468], [5.179, 3.357, 3.485], [9.643, 6.022, 4.867], [0.21, 7.277, 5.557], [3.566, 1.957, 2.206], [1.644, 2.174, 3.45], [5.141, 2.44, 9.715], [6.061, 0.077, 5.257]], "W": [[0.242, 4.412, 3.703], [7.241, 5.105, 4.204], [2.845, 6.187, 1.094], [9.242, 3.453, 4.484], [10.328, 2.608, 1.736], [11.192, 9.189, 0.936], [10.234, 7.121, 10.199], [1.343, 0.024, 8.684], [2.032, 3.248, 5.78], [6.26, 5.303, 6.878], [7.352, 3.238, 10.943], [7.28, 5.532, 0.876], [6.788, 2.652, 5.512], [10.734, 0.169, 11.285], [4.253, 11.317, 9.899], [5.672, 4.93, 9.6], [10.448, 7.77, 3.374], [8.424, 8.811, 8.404], [2.194, 8.666, 1.96], [4.763, 3.754, 0.843], [11.034, 10.149, 4.26], [5.233, 5.697, 2.629], [8.242, 0.818, 1.182], [1.152, 9.38, 6.824], [5.687, 7.564, 4.816], [5.591, 1.341, 0.478], [5.524, 7.477, 8.219], [7.975, 5.851, 8.956], [3.983, 9.843, 4.315], [2.821, 9.136, 8.858], [11.194, 4.552, 6.328], [8.49, 0.783, 4.022], [10.058, 4.022, 8.825], [0.852, 5.402, 10.301], [11.087, 1.69, 4.643], [4.052, 1.728, 5.231], [4.02, 10.814, 1.518], [8.35, 9.647, 5.096], [0.537, 2.519, 10.207], [1.101, 6.932, 8.166], [1.74, 0.297, 5.684], [7.405, 0.656, 9.892], [11.237, 9.356, 9.261], [5.781, 1.07, 3.046], [7.944, 0.208, 7.008], [4.064, 8.685, 11.106], [9.801, 4.625, 11.394], [6.55, 10.036, 3.17], [4.968, 8.186, 2.057], [10.033, 6.744, 7.509], [7.466, 3.171, 2.331], [0.23, 2.026, 7.395], [9.467, 5.277, 2.409], [1.82, 10.465, 11.202], [8.953, 9.816, 2.189], [7.414, 2.941, 8.239], [1.456, 3.706, 1.114], [3.154, 4.062, 10.209], [3.39, 5.212, 7.545], [0.167, 6.502, 1.23]]}}, "run_times": ["tight r²SCAN relaxation in our DFT code, 6 runs (100 atoms): 38 to 147 s each on 16 vCPUs (AMD EPYC, Intel Xeon).", "r²SCAN relaxations in our DFT code at a strain of each sign, 23 runs (100 atoms): 69 to 178 s each on 16 vCPUs (AMD EPYC, Intel Xeon)."]}